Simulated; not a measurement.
{"formula": "MgMnFe2C", "space_group": "P4/mmm", "property": "Bader charges", "method": {"name": "r²SCAN, with Bader's analysis of the density", "program": "our DFT code", "known_error": "In our tests on over 100 crystals, our DFT code's and VASP's mean charges of an element differed by 0.01 e in the median, and by about 0.3 e at most, in perchlorates, where our DFT code's match a calculation with all the electrons."}, "notes": ["A Bader charge is not an oxidation state: in a salt it's usually smaller, and in an alloy it also counts how the atoms share the space.", "Our own script averages the atoms' charges, and gives any maximum of the density on a bond between two like atoms of a non-metal or metalloid to those atoms.", "Electrons between the atoms, as in an electride, count as an atom's unless the density has a maximum there.", "The remaining notes are on the crystal's structure and ground state.", "r²SCAN puts the magnetic metals Cr, Fe and Co too low in energy beside many of their compounds, so one that has been made can seem unstable, most of all where that element is among its competing phases.", "r²SCAN can give a metal moments that are too large, or that the real one lacks, and can choose the wrong order."], "caution": "The crystal's structure or ground state is in some doubt; see the notes after the results.", "values": {"mean_charges_e": {"Mg": 1.54, "Mn": 0.23, "Fe": -0.04, "C": -1.68}, "mean_basin_volumes_Å3": {"Mg": 5.6, "Mn": 14.7, "Fe": 15.1, "C": 10.6}}, "structure": {"cell": {"a": 3.874, "c": 4.069}, "sites": [["Mg", "1a", 0, 0, 0], ["Mn", "1c", 0.5, 0.5, 0], ["Fe", "2e", 0, 0.5, 0.5], ["C", "1d", 0.5, 0.5, 0.5]], "relaxed_in": "r²SCAN", "starting_structure": "a calculated one from the Alexandria database"}, "ground_state": {"method": "r²SCAN", "program": "our DFT code", "energy_above_hull_meV_per_atom": 95, "magnetic_order": "antiferromagnetic"}, "notes_on_the_results": {"notes": ["The remaining notes are on the crystal's structure and ground state.", "In its magnetic order, a distortion strains the crystal by up to 0.6% and shifts atoms by up to 0.07 Å, which is averaged out in the structure that is given."]}, "run_times": {"this_property": ["Our DFT code, r²SCAN single point with Bader charges (20 atoms, 405 k-points, spin-polarised): 74 s on 16 vCPUs (AMD EPYC)."]}}